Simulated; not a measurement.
{"material": "Pnma Co₂Si(101) on Cmcm YSi(111)", "family": "joints between two conductors", "design": {"substrate": "YSi", "film": "Co2Si", "fit": 1}, "method": "One abrupt interface between two stoichiometric slabs in vacuum, at 0 K, with the film strained to the substrate. Indices are on the axes of each space group's standard setting. Each crystal was relaxed beforehand in r²SCAN+rVV10 in VASP. The learned potential PET-MAD ranked its faces and endings, and with D3 chose the arrangement, and but for magnetic metals and some other magnets set the film's thinning and inner displacements and each slab's far face, which DFT holds as they are. r²SCAN+rVV10 in our DFT code (PAW, 480 eV, dipole correction) relaxed up to 6 Å on each side of the interface, and the same atoms of each slab alone, for up to three pairs of endings. The values are those of the pair with the highest work of separation less the cost of its two cuts, which is the potential's less what the bare slabs gain in DFT.", "check_against_measurements": {"summary": "The works were compared with published values for 30 pairs. The 6 pairs of solid elements, whose values rest on estimated surface energies, were 0.27 J/m² off (root mean square), but the 24 of a metal on a carbide, nitride or boride, mostly measured as liquid drops and then raised by 28% (the median by which the solid metals' calculated surface energies exceed their liquids' measured surface tensions), were 1.3 J/m² too high on average, and their differences hardly beat predicting none (1.15 against 1.26 J/m²). The work functions of 41 faces, nearly all of elements, were 0.31 eV off, and 0.11 eV too low on average. Works between other compounds, and the distance, are unchecked. About a fifth of the library was added after this comparison: most of its magnets, ordered alloys and semimetals, every crystal of over 24 atoms, and those with Pr, Nd or a noble gas.", "properties": {"work of separation": {"bar": "missed, with an error in a change of 1.18 J/m², against a bar of 0.45 and 1.44 for predicting no change", "least_change_taken_as_resolved": "1.45 J/m²"}, "contact potential": {"bar": "missed, with an error in a change of 0.41 eV, against a bar of 0.30 and 0.82 for predicting no change", "least_change_taken_as_resolved": "0.45 eV"}}}, "warnings": ["Co₂Si is taken to have no magnetic order, and so has no spin here, whether or not r²SCAN would give it a moment.", "Nothing tests how far the two crystals would react in time, or whether this interface could be grown. Other faces, endings or oxygen contents can give very different values."], "caution": "Some of these results are doubtful; see the notes after them.", "substrate": {"formula": "YSi", "space_group": "Cmcm", "lattice_lengths_A": [4.276, 10.526, 3.837], "face": "(111)", "cells_in_the_ending": 1, "outer_planes_before_relaxing": "YSi, YSi at 0.9 Å, YSi at 2.8 Å", "on_the_relaxed_bare_face": "each element's outermost atom lies at a depth of 0.0 Å for Si and 0.2 Å for Y", "bare_work_function_eV": 3.66}, "film": {"formula": "Co2Si", "space_group": "Pnma", "lattice_lengths_A": [4.798, 3.659, 6.982], "face": "(101)", "cells_in_the_ending": 1, "outer_planes_before_relaxing": "Co, Co₂Si at 0.5 Å, Co at 0.9 Å, Si at 1.2 Å", "on_the_relaxed_bare_face": "each element's outermost atom lies at a depth of 0.0 Å for Co and 0.1 Å for Si", "note": "The lattice lengths are the unstrained crystal's, and the bare levels the strained film's.", "bare_work_function_eV": 5.0}, "fit": "3 cells of Co₂Si(101) on 3 of YSi(111), with [11-1] along [3-1-2], in 94.0 Å² and 168 atoms; the film is strained by +2.2% and −1.1% in the plane and −0.3% along its normal", "values": {"work_of_separation_J_per_m2": 3.4, "shortest_distance_across_A": 2.13, "contact_potential_eV": 1.34}, "standard_errors": {"work_of_separation_J_per_m2": 0.04, "contact_potential_eV": 0.04, "shortest_distance_across_A": 0.05}, "definitions": {"work_of_separation_J_per_m2": "The energy to part the interface into two relaxed slabs, with the film still strained.", "shortest_distance_across_A": "The shortest distance between an atom of the substrate and one of the film.", "contact_potential_eV": "The film's work function less the substrate's, on the bare faces that join.", "standard_errors": "Rough allowances for tied endings, a field in a slab, charge in r²SCAN's bands or a semimetal's gap on the k-mesh. They aren't statistical, and leave out the method's own error."}, "search": ["the learned potential PET-MAD, with D3's dispersion, relaxed 48 placings of 3 pairs of endings, and has a work of separation of 3.61 J/m² for this one", "YSi ends, before relaxing and in one cell of its face, in YSi, YSi at 0.9 Å, YSi at 2.8 Å", "Co₂Si ends, before relaxing and in one cell of its face, in Co, Co₂Si at 0.5 Å, Co at 0.9 Å, Si at 1.2 Å"], "other_endings": ["in the same DFT with Co₂Si ending in Si, Co at 0.3 Å, Co₂Si at 0.7 Å, Co at 1.2 Å, which ranks 0.03 J/m² behind: contact potential +1.27 eV and work of separation 3.32 J/m², with a bare work function of 4.92 eV for Co₂Si and Co–Si nearest across (its joined cell's furthest atom, of Si, moved 0.88 Å)", "in the same DFT with Co₂Si ending in Co₂Si, Co at 0.5 Å, Si at 0.8 Å, Si at 1.6 Å, which ranks 0.26 J/m² behind: contact potential +1.08 eV and work of separation 3.34 J/m², with a bare work function of 4.74 eV for Co₂Si and Co–Si nearest across (its joined cell's furthest atom, of Co, moved 1.55 Å; less sure, for a rearranged joined cell)", "another pair of endings ties with the first, in this ranking or in the potential's alone, so its values could have come first"], "bonding": "shortest distance across 2.13 Å (Co–Si, the film's atom first); contacts within 1.17 times their covalent radii and 0.7 Å of both atoms' shortest: Co–Si 13.8 per nm² at 2.13–2.75 Å, Si–Si 1.1 per nm² at 2.47 Å, Co–Y 10.6 per nm² at 2.54–2.92 Å, Si–Y 8.5 per nm² at 2.84–3.30 Å", "structure": {"cell_A": [[7.29, 5.515, 0.0], [-9.752, 5.515, 0.0], [0.0, 0.0, 38.4]], "symbols": "Si Y Y Si Si Y Y Si Si Y Y Si Si Y Y Si Si Y Y Si Si Y Y Si Si Y Y Si Si Y Y Si Si Y Y Si Si Y Y Si Si Y Y Si Si Y Y Si Si Y Y Si Si Y Y Si Si Y Y Si Co Si Co Co Co Si Si Co Co Co Si Co Co Si Co Co Co Si Si Co Co Co Si Co Co Si Co Co Co Si Si Co Co Co Si Co Co Si Co Co Co Si Si Co Co Co Si Co Co Si Co Co Co Si Si Co Co Co Si Co Co Si Co Co Co Si Si Co Co Co Si Co Co Si Co Co Co Si Si Co Co Co Si Co Co Si Co Co Co Si Si Co Co Co Si Co Co Si Co Co Co Si Si Co Co Co Si Co", "substrate_atoms": 60, "positions_from_the_learned_potential_A": [[0.61, 7.69, 7.19], [-5.24, 4.8, 7.43], [-2.25, 7.0, 8.0], [-0.74, 9.54, 8.06], [-6.62, 4.93, 9.96], [0.53, 7.5, 10.13], [-2.22, 9.63, 10.72], [-2.39, 6.69, 10.9], [-0.92, 7.57, 12.69], [-6.77, 4.62, 12.87], [1.85, 6.76, 13.47], [-2.4, 9.33, 13.65], [-8.21, 4.69, 15.43], [-1.07, 7.27, 15.61], [-5.43, 3.92, 16.18], [1.68, 6.46, 16.39], [-2.56, 7.49, 18.11], [-0.95, 10.03, 18.45], [0.28, 6.86, 18.93], [-5.22, 3.75, 19.05], [-5.07, 7.69, 7.19], [6.12, 4.8, 7.43], [1.82, 1.49, 8.0], [3.33, 4.03, 8.06], [4.74, 4.93, 9.96], [-5.15, 7.5, 10.13], [1.85, 4.12, 10.72], [-8.07, 6.69, 10.9], [-6.6, 7.57, 12.69], [4.59, 4.62, 12.87], [-3.83, 6.76, 13.47], [1.68, 3.82, 13.65], [3.12, 4.67, 15.5], [-6.79, 7.25, 15.66], [-3.86, 9.43, 16.25], [-3.97, 6.5, 16.37], [1.35, 1.68, 19.39], [2.93, 4.56, 18.6], [-5.37, 6.68, 19.0], [-3.79, 9.42, 19.2], [-1.0, 2.18, 7.19], [0.44, 4.8, 7.43], [3.43, 7.0, 8.0], [-2.35, 4.03, 8.06], [-0.94, 4.93, 9.96], [-1.08, 1.99, 10.13], [-3.83, 4.12, 10.72], [3.29, 6.69, 10.9], [-2.53, 2.05, 12.69], [-1.09, 4.62, 12.87], [0.24, 1.24, 13.47], [-4.01, 3.82, 13.65], [-2.51, 4.72, 15.43], [-2.69, 1.76, 15.55], [0.24, 3.88, 16.29], [0.12, 0.91, 16.29], [3.19, 7.44, 18.07], [-2.6, 4.54, 18.42], [-1.43, 1.23, 18.63], [0.03, 3.84, 19.33], [-1.92, 8.29, 31.21], [0.8, 1.6, 31.04], [-6.7, 7.31, 30.9], [-4.19, 8.04, 30.83], [-7.96, 5.05, 30.68], [-3.01, 10.18, 30.55], [-2.62, 7.03, 29.48], [1.48, 2.83, 29.18], [-1.49, 9.07, 28.96], [0.21, 0.54, 28.91], [-7.28, 6.28, 28.78], [-3.91, 8.56, 28.37], [-6.36, 7.96, 27.5], [-2.97, 10.25, 27.19], [-8.01, 4.95, 27.06], [0.97, 1.93, 26.99], [-1.97, 8.21, 26.72], [2.08, 3.92, 26.38], [-7.13, 6.54, 25.62], [0.15, 0.43, 25.28], [3.71, 3.02, 25.02], [-3.56, 9.23, 25.02], [-1.3, 9.42, 24.86], [1.26, 2.46, 24.49], [-7.68, 5.59, 23.62], [2.22, 4.2, 23.31], [-2.03, 8.1, 23.19], [-2.81, 10.59, 23.05], [-6.62, 7.69, 22.87], [0.75, 1.54, 22.41], [-1.22, 9.6, 21.65], [-3.52, 8.95, 21.38], [-7.35, 6.16, 21.09], [1.7, 3.19, 21.0], [-2.71, 6.77, 20.64], [-0.05, 0.04, 20.55], [4.58, 4.61, 31.21], [-2.45, 3.44, 31.04], [-0.2, 3.63, 30.9], [2.31, 4.37, 30.83], [-1.46, 1.37, 30.68], [3.49, 6.5, 30.55], [3.88, 3.35, 29.48], [-1.77, 4.67, 29.18], [5.01, 5.39, 28.96], [-3.04, 2.38, 28.91], [-0.78, 2.6, 28.78], [2.6, 4.88, 28.37], [0.15, 4.29, 27.5], [3.53, 6.58, 27.19], [-1.51, 1.28, 27.06], [-2.28, 3.77, 26.99], [4.53, 4.53, 26.72], [-1.18, 5.76, 26.38], [-0.67, 2.84, 25.61], [-3.09, 2.25, 25.28], [0.44, 4.83, 25.04], [2.95, 5.53, 24.98], [5.21, 5.76, 24.85], [-1.99, 4.27, 24.43], [-1.2, 1.91, 23.56], [-1.01, 6.0, 23.36], [4.5, 4.45, 23.11], [3.7, 6.97, 23.02], [-0.01, 3.93, 22.85], [-2.52, 3.39, 22.28], [5.25, 6.03, 21.56], [2.94, 5.42, 21.38], [-0.84, 2.48, 21.01], [-1.45, 4.95, 20.99], [3.96, 3.39, 21.12], [-3.5, 2.05, 20.38], [1.33, 6.45, 31.21], [-5.7, 5.28, 31.04], [-3.45, 5.47, 30.9], [-0.94, 6.2, 30.83], [-4.71, 3.21, 30.68], [0.24, 8.34, 30.55], [0.63, 5.19, 29.48], [-5.02, 6.5, 29.18], [1.76, 7.23, 28.96], [-6.29, 4.21, 28.91], [-4.03, 4.44, 28.78], [-0.65, 6.72, 28.37], [-3.1, 6.13, 27.5], [0.28, 8.41, 27.19], [-4.76, 3.11, 27.06], [-5.53, 5.61, 26.99], [1.28, 6.37, 26.72], [-4.43, 7.6, 26.38], [-3.9, 4.69, 25.61], [-6.34, 4.11, 25.3], [-2.8, 6.67, 25.02], [-0.3, 7.36, 25.02], [1.97, 7.61, 24.86], [-5.22, 6.13, 24.41], [-4.38, 3.76, 23.58], [-4.27, 7.89, 23.39], [1.22, 6.25, 23.2], [0.43, 8.72, 23.13], [-3.16, 5.76, 22.79], [-5.78, 5.1, 22.45], [1.97, 7.71, 21.66], [-0.48, 7.24, 21.46], [-4.07, 4.54, 20.91], [-4.85, 6.85, 21.47], [0.74, 5.26, 21.21], [-6.54, 3.78, 20.72]], "relaxed_positions_A": [[0.61, 7.69, 7.19], [-5.24, 4.8, 7.43], [-2.25, 7.0, 8.0], [-0.74, 9.54, 8.06], [-6.62, 4.93, 9.96], [0.53, 7.5, 10.13], [-2.22, 9.63, 10.72], [-2.39, 6.69, 10.9], [-0.92, 7.57, 12.69], [-6.77, 4.62, 12.87], [1.85, 6.76, 13.47], [-2.4, 9.33, 13.65], [-8.22, 4.71, 15.45], [-1.09, 7.32, 15.62], [-5.42, 3.96, 16.2], [1.67, 6.51, 16.41], [-2.58, 7.53, 18.15], [-0.97, 10.06, 18.48], [0.29, 6.88, 18.95], [-5.22, 3.77, 19.08], [-5.07, 7.69, 7.19], [6.12, 4.8, 7.43], [1.82, 1.49, 8.0], [3.33, 4.03, 8.06], [4.74, 4.93, 9.96], [-5.15, 7.5, 10.13], [1.85, 4.12, 10.72], [-8.07, 6.69, 10.9], [-6.6, 7.57, 12.69], [4.59, 4.62, 12.87], [-3.83, 6.76, 13.47], [1.68, 3.82, 13.65], [3.12, 4.69, 15.5], [-6.79, 7.28, 15.65], [-3.87, 9.47, 16.28], [-3.97, 6.53, 16.4], [1.32, 1.69, 19.49], [2.94, 4.62, 18.62], [-5.41, 6.68, 19.04], [-3.85, 9.47, 19.25], [-1.0, 2.18, 7.19], [0.44, 4.8, 7.43], [3.43, 7.0, 8.0], [-2.35, 4.03, 8.06], [-0.94, 4.93, 9.96], [-1.08, 1.99, 10.13], [-3.83, 4.12, 10.72], [3.29, 6.69, 10.9], [-2.53, 2.05, 12.69], [-1.09, 4.62, 12.87], [0.24, 1.24, 13.47], [-4.01, 3.82, 13.65], [-2.5, 4.75, 15.44], [-2.69, 1.79, 15.55], [0.25, 3.91, 16.3], [0.09, 0.95, 16.29], [3.19, 7.49, 18.06], [-2.61, 4.58, 18.44], [-1.44, 1.26, 18.67], [0.02, 3.84, 19.35], [-1.92, 8.28, 31.26], [0.81, 1.59, 31.09], [-6.7, 7.3, 30.94], [-4.19, 8.03, 30.88], [-7.96, 5.04, 30.73], [-3.01, 10.16, 30.6], [-2.62, 7.02, 29.53], [1.49, 2.82, 29.23], [-1.49, 9.05, 29.01], [0.21, 0.53, 28.96], [-7.27, 6.27, 28.82], [-3.9, 8.55, 28.42], [-6.35, 7.95, 27.55], [-2.97, 10.24, 27.23], [-8.01, 4.94, 27.11], [0.98, 1.92, 27.04], [-1.97, 8.2, 26.77], [2.08, 3.91, 26.43], [-7.12, 6.52, 25.66], [0.16, 0.43, 25.33], [3.72, 3.01, 25.04], [-3.56, 9.22, 25.07], [-1.3, 9.42, 24.89], [1.28, 2.46, 24.52], [-7.67, 5.59, 23.66], [2.24, 4.2, 23.34], [-2.0, 8.1, 23.25], [-2.8, 10.6, 23.08], [-6.63, 7.68, 22.87], [0.76, 1.55, 22.43], [-1.24, 9.55, 21.65], [-3.5, 8.9, 21.41], [-7.36, 6.12, 21.13], [1.71, 3.22, 21.05], [-2.7, 6.79, 20.67], [-0.06, 0.04, 20.57], [4.58, 4.6, 31.26], [-2.44, 3.43, 31.09], [-0.2, 3.62, 30.94], [2.31, 4.35, 30.88], [-1.45, 1.36, 30.73], [3.5, 6.49, 30.6], [3.89, 3.34, 29.53], [-1.76, 4.65, 29.23], [5.01, 5.38, 29.01], [-3.04, 2.36, 28.96], [-0.77, 2.59, 28.82], [2.6, 4.87, 28.42], [0.15, 4.28, 27.55], [3.53, 6.56, 27.23], [-1.5, 1.26, 27.11], [-2.27, 3.76, 27.04], [4.53, 4.52, 26.77], [-1.17, 5.75, 26.43], [-0.66, 2.82, 25.64], [-3.08, 2.25, 25.33], [0.45, 4.82, 25.08], [2.96, 5.52, 25.04], [5.21, 5.75, 24.88], [-1.98, 4.28, 24.47], [-1.19, 1.92, 23.59], [-1.0, 6.0, 23.39], [4.51, 4.47, 23.14], [3.7, 6.97, 23.07], [0.0, 3.93, 22.88], [-2.5, 3.4, 22.29], [5.25, 6.05, 21.57], [2.94, 5.44, 21.39], [-0.82, 2.49, 21.03], [-1.45, 4.96, 21.0], [3.99, 3.41, 21.12], [-3.5, 2.09, 20.38], [1.33, 6.44, 31.26], [-5.69, 5.27, 31.09], [-3.45, 5.46, 30.94], [-0.94, 6.19, 30.88], [-4.7, 3.2, 30.73], [0.24, 8.33, 30.6], [0.64, 5.18, 29.53], [-5.01, 6.49, 29.23], [1.76, 7.22, 29.01], [-6.29, 4.2, 28.96], [-4.02, 4.43, 28.82], [-0.65, 6.71, 28.42], [-3.1, 6.11, 27.55], [0.28, 8.4, 27.23], [-4.75, 3.1, 27.11], [-5.52, 5.59, 27.04], [1.28, 6.36, 26.77], [-4.42, 7.58, 26.43], [-3.9, 4.68, 25.65], [-6.34, 4.11, 25.34], [-2.79, 6.67, 25.05], [-0.29, 7.35, 25.08], [1.98, 7.61, 24.9], [-5.21, 6.14, 24.43], [-4.36, 3.76, 23.62], [-4.25, 7.91, 23.41], [1.25, 6.25, 23.25], [0.44, 8.72, 23.16], [-3.16, 5.76, 22.81], [-5.77, 5.08, 22.47], [1.96, 7.69, 21.68], [-0.47, 7.23, 21.51], [-4.05, 4.57, 20.92], [-4.88, 6.84, 21.51], [0.74, 5.27, 21.24], [-6.54, 3.76, 20.75]], "largest_force_eV_per_A": 0.027}, "notes_on_the_results": {"warnings": ["The joined cell has rearranged, moving an atom of Si in YSi by 1.3 Å, and another search could end elsewhere.", "The crystals have begun to react or mix, and the values include that. These atoms have lost at least half of their shortest bonds to their own crystal, and are bonded to the other: 1 Si of YSi (from Si to Co).", "Co₂Si relaxed to a volume 6% under that of the measured structure from which it started."]}, "run_times": ["structure search with the learned potential PET-MAD and D3 (168 atoms): 301 s on 16 vCPUs (AMD EPYC).", "r²SCAN+rVV10 relaxation of a slab in our DFT code, 7 runs (60 to 168 atoms): 39 to 670 s each on 16 vCPUs (Intel Xeon).", "r²SCAN+rVV10 single point of a slab in our DFT code, 7 runs (60 to 168 atoms): 58 to 657 s each on 16 vCPUs (Intel Xeon)."]}